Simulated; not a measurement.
{"material": "monolayer Bi₂Se₃ on VN(100)", "family": "contacts to monolayer semiconductors", "design": {"channel": "Bi2Se3", "contact": "VN", "face": null}, "system": "monolayer Bi₂Se₃ on VN(100)", "channel": "Bi₂Se₃", "contact": "VN", "contact_structure": "rock salt", "contact_face": "(100)", "method": "One unstrained sheet on a slab of the contact, relaxed in r²SCAN+rVV10 by our DFT code, with 0.1 eV of Gaussian smearing, from a structure that the learned potential PET-MAD had chosen and relaxed. The Fermi level and the electrostatic potential are from r²SCAN+rVV10 single points in our DFT code. The work of separation is from r²SCAN+rVV10 single points on the whole and its two parts, in our DFT code. The free sheet's HSE06 band edges, from our DFT code, with spin–orbit shifts from HSE06 runs with and without the coupling in our DFT code, are placed by the electrostatic potential at the sheet's innermost atoms. The values are the cells' weighted mean. The check against measurements used spin–orbit shifts from r²SCAN+rVV10 in VASP, and wasn't repeated with the shifts that are used here.", "check_against_measurements": {"summary": "Against published spectra of 18 monolayers on clean conductors (such as those of Bruix et al.), hole barriers were 0.20 eV off (root mean square, and 0.64 at worst), and the change from one channel to another 0.13 eV off, while three monolayer transistors' electron barriers (Xing et al. and Liu et al.) were 0.16 to 0.63 eV under the calculated ones. The change from one contact to another is much less sure: in those spectra it was 0.23 eV off, no better than predicting no change (0.20), and in devices, mostly of thicker flakes that were calculated as one sheet, it was 0.34 eV off against 0.42, a gain that rests on one laboratory's series, with only 5 of 14 large calculated changes measured at half their size or more. One more measured contact gave no result, as its relaxation didn't settle. A later comparison, with one spectrum each of MoSSe, WSSe, PtTe₂, phosphorene, arsenene and PbI₂ (such as that of Sakano et al.), was worse: their hole barriers were 0.38 eV off (0.73 for phosphorene), and a change of channel 0.41 eV, against 0.73 for predicting none. Beyond those, only the dichalcogenides of Mo and W, PtSe₂, InSe and GaSe were compared. The other properties, the metallic compounds and most of the other contacts weren't.", "properties": {"electron barrier": {"bar": "missed, with an error of 0.23 eV in a change of contact in spectra, against 0.20 for predicting no change, though it met the bar in devices and, over all the spectra, for a change of channel", "least_change_taken_as_resolved": "0.45 eV"}, "hole barrier": {"bar": "missed, with an error of 0.23 eV in a change of contact in spectra, against 0.20 for predicting no change, though it met the bar in devices and, over all the spectra, for a change of channel", "least_change_taken_as_resolved": "0.45 eV"}}, "failed": {"a barrier's change between two contacts, against spectra": "an error in a change of 0.23 eV, against a bar of 0.40 and 0.20 for predicting no change, though it beat that against devices"}}, "limits": "This is an ideal, clean and static contact to an undoped sheet, unlike a metal that is evaporated straight onto one. The free sheet's edges are moved rigidly, which leaves out the contact's screening of the gap and the mixing of their states. Barriers read from transistors can be far lower. Only pure Fe, Co and Ni have spin, and no charge density wave is looked for, though a contact's free top layer can relax into one. The sheet can shift one thin slab's work function by up to about 0.3 eV.", "caution": "Some of these results are doubtful; see the notes after them.", "definitions": "The electron barrier is the sheet's conduction edge less the Fermi level, and the hole barrier the Fermi level less its valence edge. The spacing is between the two facing planes of atoms. The work of separation parts the two without letting either relax.", "free_sheet": {"structure": "quintuple layer", "lattice_A": [4.129, 4.129], "ionisation_energy_eV": 6.283, "electron_affinity_eV": 5.511}, "values": {"electron_barrier_eV": -0.978, "hole_barrier_eV": 1.75, "work_function_of_slab_underside_eV": 3.789, "vacuum_level_change_on_adding_sheet_eV": 0.773, "rigid_work_of_separation_J_per_m2": 0.545, "spacing_between_outer_planes_A": 2.976}, "cells": [{"contact_thickness": "5 planes", "contact_strains": [0.0091, -0.029], "area_A2": 73.84, "weight": 0.5, "values": {"electron_barrier_eV": -0.977, "hole_barrier_eV": 1.749, "work_function_of_slab_underside_eV": 3.798, "vacuum_level_change_on_adding_sheet_eV": 0.769, "rigid_work_of_separation_J_per_m2": 0.566, "spacing_between_outer_planes_A": 2.961}, "largest_force_eV_per_A": 0.034, "structure_from_learned_potential": {"cell_A": [[4.129, 0.0, 0.0], [-2.065, 17.881, 0.0], [0.0, 0.0, 32.366]], "symbols": ["Bi", "Bi", "Se", "Se", "Se", "Bi", "Bi", "Se", "Se", "Se", "Bi", "Bi", "Se", "Se", "Se", "Bi", "Bi", "Se", "Se", "Se", "Bi", "Bi", "Se", "Se", "Se", "V", "V", "V", "V", "V", "V", "V", "V", "V", "N", "N", "N", "N", "N", "N", "N", "N", "N", "V", "V", "V", "V", "V", "V", "V", "V", "V", "N", "N", "N", "N", "N", "N", "N", "N", "N", "V", "V", "V", "V", "V", "V", "V", "V", "V", "N", "N", "N", "N", "N", "N", "N", "N", "N", "V", "V", "V", "V", "V", "V", "V", "V", "V", "N", "N", "N", "N", "N", "N", "N", "N", "N", "V", "V", "V", "V", "V", "V", "V", "V", "V", "N", "N", "N", "N", "N", "N", "N", "N", "N"], "positions_A": [[2.42, 9.514, 23.806], [4.456, 10.72, 19.889], [2.391, 11.907, 21.81], [2.357, 9.604, 18.232], [4.507, 10.696, 25.361], [4.474, 13.091, 23.821], [6.563, 14.277, 19.968], [4.48, 15.474, 21.824], [4.492, 13.065, 18.366], [6.532, 14.296, 25.366], [2.411, 16.681, 23.82], [4.463, 17.879, 19.948], [2.432, 19.079, 21.824], [2.44, 16.709, 18.376], [4.478, 17.882, 25.363], [4.474, 20.25, 23.814], [6.552, 21.412, 19.852], [4.454, 22.625, 21.726], [4.412, 20.167, 18.219], [6.554, 21.446, 25.359], [2.418, 23.813, 23.782], [4.5, 25.033, 19.944], [2.467, 26.194, 21.818], [2.504, 23.833, 18.364], [4.471, 24.996, 25.328], [1.962, 1.988, 15.302], [0.116, -0.023, 15.257], [1.932, 5.952, 15.243], [0.099, 3.976, 15.234], [2.19, 9.919, 15.31], [-0.003, 7.938, 15.232], [2.172, 13.9, 15.234], [-0.101, 11.936, 15.254], [-0.114, 15.896, 15.239], [0.028, 17.869, 15.445], [2.032, 15.879, 15.416], [2.078, 3.989, 15.44], [-0.006, 1.981, 15.441], [2.062, 7.924, 15.436], [-0.048, 5.955, 15.397], [2.056, 11.925, 15.449], [0.038, 9.936, 15.44], [0.02, 13.917, 15.417], [0.0, 1.987, 13.337], [2.065, 0.0, 13.337], [0.0, 5.96, 13.337], [2.065, 3.974, 13.337], [0.0, 9.934, 13.337], [2.065, 7.947, 13.337], [0.0, 13.908, 13.337], [2.065, 11.921, 13.337], [2.065, 15.894, 13.337], [-2.065, 17.881, 13.357], [0.0, 15.894, 13.357], [0.0, 3.974, 13.357], [2.065, 1.987, 13.357], [0.0, 7.947, 13.357], [2.065, 5.96, 13.357], [0.0, 11.921, 13.357], [2.065, 9.934, 13.357], [2.065, 13.908, 13.357], [2.065, 1.987, 11.394], [-2.065, 17.881, 11.394], [2.065, 5.96, 11.394], [0.0, 3.974, 11.394], [2.065, 9.934, 11.394], [0.0, 7.947, 11.394], [2.065, 13.908, 11.394], [0.0, 11.921, 11.394], [0.0, 15.894, 11.394], [0.0, 17.881, 11.215], [2.065, 15.894, 11.215], [2.065, 3.974, 11.215], [0.0, 1.987, 11.215], [2.065, 7.947, 11.215], [0.0, 5.96, 11.215], [2.065, 11.921, 11.215], [0.0, 9.934, 11.215], [0.0, 13.908, 11.215], [0.0, 1.987, 9.06], [0.0, 17.881, 9.06], [0.0, 5.96, 9.06], [2.065, 3.974, 9.06], [0.0, 9.934, 9.06], [2.065, 7.947, 9.06], [0.0, 13.908, 9.06], [2.065, 11.921, 9.06], [2.065, 15.894, 9.06], [-2.065, 17.881, 9.225], [0.0, 15.894, 9.225], [0.0, 3.974, 9.225], [2.065, 1.987, 9.225], [0.0, 7.947, 9.225], [2.065, 5.96, 9.225], [0.0, 11.921, 9.225], [2.065, 9.934, 9.225], [2.065, 13.908, 9.225], [2.065, 1.987, 7.266], [0.0, 0.0, 7.266], [2.065, 5.96, 7.266], [0.0, 3.974, 7.266], [2.065, 9.934, 7.266], [0.0, 7.947, 7.266], [2.065, 13.908, 7.266], [0.0, 11.921, 7.266], [0.0, 15.894, 7.266], [2.065, 0.0, 7.0], [2.065, 15.894, 7.0], [2.065, 3.974, 7.0], [0.0, 1.987, 7.0], [2.065, 7.947, 7.0], [0.0, 5.96, 7.0], [2.065, 11.921, 7.0], [0.0, 9.934, 7.0], [0.0, 13.908, 7.0]]}, "structure_after_dft": {"cell_A": [[4.129, 0.0, 0.0], [-2.065, 17.881, 0.0], [0.0, 0.0, 32.366]], "symbols": ["Bi", "Bi", "Se", "Se", "Se", "Bi", "Bi", "Se", "Se", "Se", "Bi", "Bi", "Se", "Se", "Se", "Bi", "Bi", "Se", "Se", "Se", "Bi", "Bi", "Se", "Se", "Se", "V", "V", "V", "V", "V", "V", "V", "V", "V", "N", "N", "N", "N", "N", "N", "N", "N", "N", "V", "V", "V", "V", "V", "V", "V", "V", "V", "N", "N", "N", "N", "N", "N", "N", "N", "N", "V", "V", "V", "V", "V", "V", "V", "V", "V", "N", "N", "N", "N", "N", "N", "N", "N", "N", "V", "V", "V", "V", "V", "V", "V", "V", "V", "N", "N", "N", "N", "N", "N", "N", "N", "N", "V", "V", "V", "V", "V", "V", "V", "V", "V", "N", "N", "N", "N", "N", "N", "N", "N", "N"], "positions_A": [[2.389, 9.518, 23.755], [4.413, 10.715, 19.852], [2.345, 11.91, 21.779], [2.322, 9.568, 18.242], [4.461, 10.709, 25.301], [4.434, 13.09, 23.753], [6.502, 14.276, 19.915], [4.43, 15.47, 21.792], [4.424, 13.055, 18.32], [6.489, 14.288, 25.295], [2.371, 16.676, 23.75], [4.429, 17.881, 19.905], [2.384, 19.069, 21.826], [2.389, 16.724, 18.334], [4.436, 17.869, 25.298], [4.441, 20.245, 23.764], [6.515, 21.418, 19.852], [4.428, 22.63, 21.736], [4.403, 20.197, 18.241], [6.509, 21.449, 25.303], [2.383, 23.818, 23.736], [4.46, 25.024, 19.925], [2.413, 26.203, 21.817], [2.442, 23.823, 18.36], [4.443, 25.005, 25.282], [2.004, 1.98, 15.289], [0.104, -0.046, 15.248], [1.918, 5.937, 15.222], [0.107, 4.018, 15.222], [2.086, 9.962, 15.301], [0.062, 7.915, 15.228], [2.166, 13.902, 15.22], [-0.07, 11.925, 15.249], [-0.12, 15.924, 15.22], [0.042, 17.883, 15.458], [2.011, 15.864, 15.419], [2.099, 3.977, 15.443], [0.01, 1.989, 15.426], [2.068, 7.931, 15.428], [-0.078, 5.965, 15.408], [2.046, 11.939, 15.464], [0.011, 9.925, 15.434], [0.021, 13.932, 15.408], [0.0, 1.987, 13.324], [2.065, 0.0, 13.324], [0.0, 5.96, 13.324], [2.065, 3.974, 13.324], [0.0, 9.934, 13.324], [2.065, 7.947, 13.324], [0.0, 13.908, 13.324], [2.065, 11.921, 13.324], [2.065, 15.894, 13.324], [-2.065, 17.881, 13.341], [0.0, 15.894, 13.341], [0.0, 3.974, 13.341], [2.065, 1.987, 13.341], [0.0, 7.947, 13.341], [2.065, 5.96, 13.341], [0.0, 11.921, 13.341], [2.065, 9.934, 13.341], [2.065, 13.908, 13.341], [2.065, 1.987, 11.343], [-2.065, 17.881, 11.343], [2.065, 5.96, 11.343], [0.0, 3.974, 11.343], [2.065, 9.934, 11.343], [0.0, 7.947, 11.343], [2.065, 13.908, 11.343], [0.0, 11.921, 11.343], [0.0, 15.894, 11.343], [0.0, 17.881, 11.228], [2.065, 15.894, 11.228], [2.065, 3.974, 11.228], [0.0, 1.987, 11.228], [2.065, 7.947, 11.228], [0.0, 5.96, 11.228], [2.065, 11.921, 11.228], [0.0, 9.934, 11.228], [0.0, 13.908, 11.228], [0.0, 1.987, 9.1], [0.0, 17.881, 9.1], [0.0, 5.96, 9.1], [2.065, 3.974, 9.1], [0.0, 9.934, 9.1], [2.065, 7.947, 9.1], [0.0, 13.908, 9.1], [2.065, 11.921, 9.1], [2.065, 15.894, 9.1], [-2.065, 17.881, 9.224], [0.0, 15.894, 9.224], [0.0, 3.974, 9.224], [2.065, 1.987, 9.224], [0.0, 7.947, 9.224], [2.065, 5.96, 9.224], [0.0, 11.921, 9.224], [2.065, 9.934, 9.224], [2.065, 13.908, 9.224], [2.065, 1.987, 7.281], [0.0, 0.0, 7.281], [2.065, 5.96, 7.281], [0.0, 3.974, 7.281], [2.065, 9.934, 7.281], [0.0, 7.947, 7.281], [2.065, 13.908, 7.281], [0.0, 11.921, 7.281], [0.0, 15.894, 7.281], [2.065, 0.0, 7.0], [2.065, 15.894, 7.0], [2.065, 3.974, 7.0], [0.0, 1.987, 7.0], [2.065, 7.947, 7.0], [0.0, 5.96, 7.0], [2.065, 11.921, 7.0], [0.0, 9.934, 7.0], [0.0, 13.908, 7.0]]}}, {"contact_thickness": "6 planes", "contact_strains": [0.0091, -0.029], "area_A2": 73.84, "weight": 0.5, "values": {"electron_barrier_eV": -0.98, "hole_barrier_eV": 1.751, "work_function_of_slab_underside_eV": 3.78, "vacuum_level_change_on_adding_sheet_eV": 0.778, "rigid_work_of_separation_J_per_m2": 0.525, "spacing_between_outer_planes_A": 2.99}, "largest_force_eV_per_A": 0.011, "structure_from_learned_potential": {"cell_A": [[4.129, 0.0, 0.0], [-2.065, 17.881, 0.0], [0.0, 0.0, 34.582]], "symbols": ["Bi", "Bi", "Se", "Se", "Se", "Bi", "Bi", "Se", "Se", "Se", "Bi", "Bi", "Se", "Se", "Se", "Bi", "Bi", "Se", "Se", "Se", "Bi", "Bi", "Se", "Se", "Se", "V", "V", "V", "V", "V", "V", "V", "V", "V", "N", "N", "N", "N", "N", "N", "N", "N", "N", "V", "V", "V", "V", "V", "V", "V", "V", "V", "N", "N", "N", "N", "N", "N", "N", "N", "N", "V", "V", "V", "V", "V", "V", "V", "V", "V", "N", "N", "N", "N", "N", "N", "N", "N", "N", "V", "V", "V", "V", "V", "V", "V", "V", "V", "N", "N", "N", "N", "N", "N", "N", "N", "N", "V", "V", "V", "V", "V", "V", "V", "V", "V", "N", "N", "N", "N", "N", "N", "N", "N", "N", "V", "V", "V", "V", "V", "V", "V", "V", "V", "N", "N", "N", "N", "N", "N", "N", "N", "N"], "positions_A": [[0.728, 13.094, 26.039], [2.832, 14.284, 22.18], [0.748, 15.487, 24.041], [0.765, 13.092, 20.584], [2.779, 14.297, 27.582], [2.803, 16.681, 26.035], [4.853, 17.872, 22.146], [2.833, 19.067, 24.027], [2.852, 16.675, 20.578], [4.872, 17.883, 27.579], [0.736, 20.249, 26.023], [2.808, 21.433, 22.088], [0.704, 22.63, 23.972], [0.651, 20.205, 20.473], [2.819, 21.444, 27.568], [2.802, 23.82, 26.006], [4.884, 25.034, 22.151], [2.86, 26.206, 24.036], [2.91, 23.84, 20.568], [4.85, 25.001, 27.555], [0.736, 27.398, 26.024], [2.771, 28.606, 22.119], [0.696, 29.786, 24.034], [0.651, 27.452, 20.496], [2.829, 28.587, 27.578], [2.187, 2.004, 17.478], [0.062, -0.028, 17.418], [2.166, 5.957, 17.428], [-0.055, 3.978, 17.397], [2.207, 9.927, 17.474], [-0.053, 7.945, 17.399], [2.157, 13.901, 17.412], [-0.048, 11.93, 17.418], [-0.077, 15.898, 17.421], [0.044, 17.878, 17.623], [2.038, 15.879, 17.623], [2.063, 3.988, 17.629], [0.075, 1.981, 17.616], [2.065, 7.936, 17.623], [0.035, 5.96, 17.609], [2.076, 11.922, 17.629], [0.078, 9.936, 17.622], [0.03, 13.914, 17.618], [0.0, 1.987, 15.619], [2.065, 0.0, 15.619], [0.0, 5.96, 15.619], [2.065, 3.974, 15.619], [0.0, 9.934, 15.619], [2.065, 7.947, 15.619], [0.0, 13.908, 15.619], [2.065, 11.921, 15.619], [2.065, 15.894, 15.619], [-2.065, 17.881, 15.437], [0.0, 15.894, 15.437], [0.0, 3.974, 15.437], [2.065, 1.987, 15.437], [0.0, 7.947, 15.437], [2.065, 5.96, 15.437], [0.0, 11.921, 15.437], [2.065, 9.934, 15.437], [2.065, 13.908, 15.437], [2.065, 1.987, 13.242], [-2.065, 17.881, 13.242], [2.065, 5.96, 13.242], [0.0, 3.974, 13.242], [2.065, 9.934, 13.242], [0.0, 7.947, 13.242], [2.065, 13.908, 13.242], [0.0, 11.921, 13.242], [0.0, 15.894, 13.242], [0.0, 17.881, 13.439], [2.065, 15.894, 13.439], [2.065, 3.974, 13.439], [0.0, 1.987, 13.439], [2.065, 7.947, 13.439], [0.0, 5.96, 13.439], [2.065, 11.921, 13.439], [0.0, 9.934, 13.439], [0.0, 13.908, 13.439], [0.0, 1.987, 11.427], [0.0, 17.881, 11.427], [0.0, 5.96, 11.427], [2.065, 3.974, 11.427], [0.0, 9.934, 11.427], [2.065, 7.947, 11.427], [0.0, 13.908, 11.427], [2.065, 11.921, 11.427], [2.065, 15.894, 11.427], [-2.065, 17.881, 11.212], [0.0, 15.894, 11.212], [0.0, 3.974, 11.212], [2.065, 1.987, 11.212], [0.0, 7.947, 11.212], [2.065, 5.96, 11.212], [0.0, 11.921, 11.212], [2.065, 9.934, 11.212], [2.065, 13.908, 11.212], [2.065, 1.987, 9.056], [0.0, 0.0, 9.056], [2.065, 5.96, 9.056], [0.0, 3.974, 9.056], [2.065, 9.934, 9.056], [0.0, 7.947, 9.056], [2.065, 13.908, 9.056], [0.0, 11.921, 9.056], [0.0, 15.894, 9.056], [2.065, 0.0, 9.214], [2.065, 15.894, 9.214], [2.065, 3.974, 9.214], [0.0, 1.987, 9.214], [2.065, 7.947, 9.214], [0.0, 5.96, 9.214], [2.065, 11.921, 9.214], [0.0, 9.934, 9.214], [0.0, 13.908, 9.214], [0.0, 1.987, 7.262], [2.065, 0.0, 7.262], [0.0, 5.96, 7.262], [2.065, 3.974, 7.262], [0.0, 9.934, 7.262], [2.065, 7.947, 7.262], [0.0, 13.908, 7.262], [2.065, 11.921, 7.262], [2.065, 15.894, 7.262], [-2.065, 17.881, 7.0], [0.0, 15.894, 7.0], [0.0, 3.974, 7.0], [2.065, 1.987, 7.0], [0.0, 7.947, 7.0], [2.065, 5.96, 7.0], [0.0, 11.921, 7.0], [2.065, 9.934, 7.0], [2.065, 13.908, 7.0]]}, "structure_after_dft": {"cell_A": [[4.129, 0.0, 0.0], [-2.065, 17.881, 0.0], [0.0, 0.0, 34.582]], "symbols": ["Bi", "Bi", "Se", "Se", "Se", "Bi", "Bi", "Se", "Se", "Se", "Bi", "Bi", "Se", "Se", "Se", "Bi", "Bi", "Se", "Se", "Se", "Bi", "Bi", "Se", "Se", "Se", "V", "V", "V", "V", "V", "V", "V", "V", "V", "N", "N", "N", "N", "N", "N", "N", "N", "N", "V", "V", "V", "V", "V", "V", "V", "V", "V", "N", "N", "N", "N", "N", "N", "N", "N", "N", "V", "V", "V", "V", "V", "V", "V", "V", "V", "N", "N", "N", "N", "N", "N", "N", "N", "N", "V", "V", "V", "V", "V", "V", "V", "V", "V", "N", "N", "N", "N", "N", "N", "N", "N", "N", "V", "V", "V", "V", "V", "V", "V", "V", "V", "N", "N", "N", "N", "N", "N", "N", "N", "N", "V", "V", "V", "V", "V", "V", "V", "V", "V", "N", "N", "N", "N", "N", "N", "N", "N", "N"], "positions_A": [[0.694, 13.095, 25.991], [2.777, 14.289, 22.15], [0.702, 15.48, 24.038], [0.705, 13.086, 20.563], [2.745, 14.297, 27.534], [2.764, 16.68, 25.988], [4.812, 17.874, 22.129], [2.777, 19.068, 24.033], [2.79, 16.683, 20.565], [4.832, 17.88, 27.532], [0.699, 20.25, 25.98], [2.769, 21.433, 22.08], [0.666, 22.628, 23.974], [0.624, 20.204, 20.488], [2.768, 21.449, 27.521], [2.768, 23.82, 25.96], [4.846, 25.031, 22.127], [2.813, 26.207, 24.028], [2.856, 23.828, 20.553], [4.821, 25.001, 27.51], [0.709, 27.399, 25.982], [2.737, 28.606, 22.106], [0.66, 29.788, 24.032], [0.625, 27.44, 20.509], [2.787, 28.586, 27.531], [2.093, 1.992, 17.455], [0.018, -0.01, 17.428], [2.04, 5.961, 17.429], [0.002, 3.974, 17.415], [2.096, 9.925, 17.454], [0.001, 7.95, 17.416], [2.055, 13.902, 17.42], [0.015, 11.928, 17.428], [-0.012, 15.903, 17.421], [0.018, 17.881, 17.673], [2.05, 15.884, 17.654], [2.062, 3.982, 17.669], [0.027, 1.984, 17.66], [2.064, 7.938, 17.671], [-0.024, 5.961, 17.641], [2.08, 11.921, 17.672], [0.028, 9.936, 17.662], [-0.014, 13.918, 17.653], [0.0, 1.987, 15.614], [2.065, 0.0, 15.614], [0.0, 5.96, 15.614], [2.065, 3.974, 15.614], [0.0, 9.934, 15.614], [2.065, 7.947, 15.614], [0.0, 13.908, 15.614], [2.065, 11.921, 15.614], [2.065, 15.894, 15.614], [-2.065, 17.881, 15.454], [0.0, 15.894, 15.454], [0.0, 3.974, 15.454], [2.065, 1.987, 15.454], [0.0, 7.947, 15.454], [2.065, 5.96, 15.454], [0.0, 11.921, 15.454], [2.065, 9.934, 15.454], [2.065, 13.908, 15.454], [2.065, 1.987, 13.24], [-2.065, 17.881, 13.24], [2.065, 5.96, 13.24], [0.0, 3.974, 13.24], [2.065, 9.934, 13.24], [0.0, 7.947, 13.24], [2.065, 13.908, 13.24], [0.0, 11.921, 13.24], [0.0, 15.894, 13.24], [0.0, 17.881, 13.448], [2.065, 15.894, 13.448], [2.065, 3.974, 13.448], [0.0, 1.987, 13.448], [2.065, 7.947, 13.448], [0.0, 5.96, 13.448], [2.065, 11.921, 13.448], [0.0, 9.934, 13.448], [0.0, 13.908, 13.448], [0.0, 1.987, 11.425], [0.0, 17.881, 11.425], [0.0, 5.96, 11.425], [2.065, 3.974, 11.425], [0.0, 9.934, 11.425], [2.065, 7.947, 11.425], [0.0, 13.908, 11.425], [2.065, 11.921, 11.425], [2.065, 15.894, 11.425], [-2.065, 17.881, 11.21], [0.0, 15.894, 11.21], [0.0, 3.974, 11.21], [2.065, 1.987, 11.21], [0.0, 7.947, 11.21], [2.065, 5.96, 11.21], [0.0, 11.921, 11.21], [2.065, 9.934, 11.21], [2.065, 13.908, 11.21], [2.065, 1.987, 9.054], [0.0, 0.0, 9.054], [2.065, 5.96, 9.054], [0.0, 3.974, 9.054], [2.065, 9.934, 9.054], [0.0, 7.947, 9.054], [2.065, 13.908, 9.054], [0.0, 11.921, 9.054], [0.0, 15.894, 9.054], [2.065, 0.0, 9.21], [2.065, 15.894, 9.21], [2.065, 3.974, 9.21], [0.0, 1.987, 9.21], [2.065, 7.947, 9.21], [0.0, 5.96, 9.21], [2.065, 11.921, 9.21], [0.0, 9.934, 9.21], [0.0, 13.908, 9.21], [0.0, 1.987, 7.255], [2.065, 0.0, 7.255], [0.0, 5.96, 7.255], [2.065, 3.974, 7.255], [0.0, 9.934, 7.255], [2.065, 7.947, 7.255], [0.0, 13.908, 7.255], [2.065, 11.921, 7.255], [2.065, 15.894, 7.255], [-2.065, 17.881, 6.966], [0.0, 15.894, 6.966], [0.0, 3.974, 6.966], [2.065, 1.987, 6.966], [0.0, 7.947, 6.966], [2.065, 5.96, 6.966], [0.0, 11.921, 6.966], [2.065, 9.934, 6.966], [2.065, 13.908, 6.966]]}}], "notes_on_the_results": {"notes": ["in the second cell, the slab has buckled inside, so that in one of its inner planes, which was built flat, two elements lie 0.22 Å apart in height", "in the slab's own method the sheet's conduction edge lies at −0.47 eV from the Fermi level, so with 0.1 eV of smearing electrons enter that band and hold the Fermi level there; the electron barrier uses HSE06's edge with its spin–orbit shift, which lies at −0.51 eV from that one", "a negative electron barrier means that there is none, and its size is overstated, by up to 0.51 eV, since in the slab's own method, which has no spin–orbit coupling, that band begins to fill so much later"]}, "run_times": ["starting structure from the learned potential PET-MAD, 2 runs (115 to 133 atoms): 69 to 74 s each on 16 vCPUs (AMD EPYC).", "r²SCAN+rVV10 relaxation in our DFT code, 2 runs (115 to 133 atoms): 595 to 1,366 s each on 60 vCPUs (AMD EPYC).", "r²SCAN+rVV10 single point in our DFT code, 2 runs (115 to 133 atoms): 152 to 188 s each on 60 vCPUs (AMD EPYC).", "r²SCAN+rVV10 single points on the whole and its two parts in our DFT code, 2 runs (115 to 133 atoms): 176 to 452 s each on 60 vCPUs (AMD EPYC).", "HSE06 run on the free sheet of Bi₂Se₃ for its spin–orbit shifts, without the coupling, started from r²SCAN, in our DFT code (5 atoms): 58 s on 16 vCPUs (Intel Xeon).", "HSE06 run on the free sheet of Bi₂Se₃ for its spin–orbit shifts, with the coupling, started from r²SCAN, in our DFT code (5 atoms): 725 s on 16 vCPUs (Intel Xeon)."]}